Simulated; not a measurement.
{"formula": "Y2Rh3Al9", "space_group": "C2/c", "property": "relaxed structure and formation energy", "method": {"name": "r²SCAN", "program": "dft", "known_error": "On alloys and other crystals with few anions or none in our tests, it missed measured formation enthalpies by 0.05 eV per atom and volumes by 1.5% on average. Its competing phases and elements may have used any of our builds. Put on one zero, their energies agreed within 0.13 meV per atom in nine of ten, but about one magnetic run in fifty ended in another state."}, "notes": ["A learned potential took the relaxation's first steps, and DFT finished it. No distortion of lower symmetry was looked for, except any that an order of spins or orbitals brings, so the crystal may be unstable against one.", "The hull is built from a list of measured and predicted phases of these elements, in the same method. Most of those were relaxed by a learned potential and then loosely by DFT, which in a few left the potential's cell as it was.", "In our tests the cohesive energies of 22 transition metals missed by 0.4 eV per atom on average, and a compound carries its elements' errors in proportion.", "The states at the Fermi level are averaged over about 0.1 eV.", "A label such as Rh1 counts that element's sites, in the structure's order.", "The formation energy is relative to hcp Y (ferromagnetic in r²SCAN, unlike the real metal; the moments lower that metal by about 40 meV per Y atom), fcc Rh and fcc Al."], "structure": {"cell": {"a": 13.083, "b": 7.504, "c": 10.407, "beta": 114.76}, "sites": [["Y", "8f", 0.1691, 0.0834, 0.2494], ["Rh", "4c", 0.25, 0.25, 0], ["Rh", "8f", 0.0859, 0.242, 0.5005], ["Al", "4e", 0, 0.3699, 0.25], ["Al", "8f", 0.0591, 0.0839, 0.926], ["Al", "8f", 0.0997, 0.4155, 0.0507], ["Al", "8f", 0.104, 0.3156, 0.7476], ["Al", "8f", 0.2251, 0.417, 0.4293]], "relaxed_in": "r²SCAN", "before_relaxation": {"source": "a calculated one from the Alexandria database", "space_group": "C2/c", "cell": {"a": 13.151, "b": 7.54, "c": 10.473, "beta": 114.78}, "sites": [["Y", "8f", 0.1693, 0.0831, 0.2498], ["Rh", "4c", 0.25, 0.25, 0], ["Rh", "8f", 0.0858, 0.2424, 0.5007], ["Al", "4e", 0, 0.3693, 0.25], ["Al", "8f", 0.0588, 0.0834, 0.9256], ["Al", "8f", 0.1006, 0.4153, 0.0528], ["Al", "8f", 0.104, 0.3154, 0.7477], ["Al", "8f", 0.2249, 0.4168, 0.4284]]}}, "values": {"formation_energy_eV_per_atom": -0.892, "energy_above_hull_meV_per_atom": 0, "cohesive_energy_eV_per_atom": 4.96, "band_gap_eV": 0.0, "states_at_fermi_level_per_eV_per_atom": 0.33, "unenhanced_sommerfeld_coefficient_mJ_per_K2_per_mol_of_atoms": 0.77, "density_g_per_cm3": 5.22, "volume_Å3_per_atom": 16.57, "magnetic_order": "none", "dimensions_of_bonding": 3, "is_polar": false, "nearest_neighbours_Å": {"Rh–Al": 2.54, "Y–Al": 3.01}, "neighbours": {"Y": "11 Al at 3.01 to 3.13 Å and 6 Rh at 3.39 to 3.47 Å", "Rh1": "8 Al at 2.56 to 2.60 Å", "Rh2": "8 Al at 2.54 to 2.61 Å and 4 Y at 3.39 to 3.47 Å", "Al1 and Al4": "2 Rh at 2.54 to 2.57 Å, 6 Al at 2.73 to 2.90 Å and 2 Y at 3.05 to 3.11 Å", "Al2 and Al5": "3 Rh at 2.55 to 2.61 Å, 5 Al at 2.75 to 2.89 Å and 3 Y at 3.01 to 3.06 Å", "Al3": "3 Rh (1 at 2.56 and 2 at 2.61 Å), 5 Al at 2.69 to 2.90 Å and 2 Y at 3.12 and 3.13 Å"}, "lowest_mixture_of_other_formulas": [{"formula": "YAl2", "space_group": "Fd-3m", "share_of_atoms": 0.429, "formation_energy_eV_per_atom": -0.581, "structure_is_from": "the Materials Project"}, {"formula": "Rh2Al5", "space_group": "P6_3/mmc", "share_of_atoms": 0.333, "formation_energy_eV_per_atom": -0.797, "structure_is_from": "the Materials Project"}, {"formula": "RhAl", "space_group": "Pm-3m", "share_of_atoms": 0.238, "formation_energy_eV_per_atom": -1.167, "structure_is_from": "the Materials Project"}], "energy_above_that_mixture_meV_per_atom": -100}, "notes_on_the_results": {"notes": ["Another structure of this formula, one from the Materials Project in space group Cmcm, lies 1 meV per atom below the crystal, which counts as a tie, and has nearly the same volume.", "No lower state came from starting with parallel or opposed spins."]}, "run_times": {"relaxation_and_ground_state": ["The learned potential PET-MAD, first guess at the structure, which DFT may not use (28 atoms): 15 s on 4 vCPUs (AMD EPYC).", "r²SCAN single point (28 atoms, 18 k-points, spin-polarised): 42 s on 4 vCPUs (Intel Xeon).", "r²SCAN single point, 10 runs: from 5 s (28 atoms, 72 k-points, light settings) to 93 s (56 atoms, 36 k-points, spin-polarised, light settings) on 16 vCPUs, summing to 4.8 min.", "r²SCAN relaxation (28 atoms, 100 k-points, 5 steps): 15 s on 16 vCPUs (AMD EPYC).", "r²SCAN single point with band energies (28 atoms, 108 k-points, bands at 154 k-points): 16 s on 16 vCPUs (AMD EPYC).", "Together these used 89 vCPU-minutes."]}}